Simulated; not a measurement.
{"formula": "NaAg4F7", "space_group": "P1", "property": "orbital make-up of the electronic states", "method": {"name": "r²SCAN, with Löwdin's projections of the states", "program": "our DFT code", "known_error": "In our tests on 61 crystals, our DFT code and VASP agreed within 0.05 eV on a centre and 1 point on a share nine times in ten, but another choice of orbitals often changes a share by 10 to 60% of itself, and typically moves a centre by 0.1 eV, or by 0.3 for an early metal's d and 0.7 for a metal's p."}, "notes": ["Our DFT code projects the states on free atoms' orbitals, made orthogonal by Löwdin's method, and our own script averages over energy, so counts and shares are approximate.", "A shell's centre is the mean energy of the middle 80% of its filled states, over all its element's atoms, and its marks are the means around their 10% and 90% points. Its count includes its share of the bonds, so a formally empty shell has one too.", "What a shell has below the lowest energy that is counted, as in the 2s bands of N, O and F, is left out, so its count can be short.", "Energies are from the valence-band top, and states are counted down to −12 eV. A shell may have gaps between its marks, so its centre is a mean and needn't be a level. Weight in a distant band can pull a mark far out, and the centre too.", "The shares of the highest filled and the lowest empty state are means over any states that are degenerate with them. Those within 0.3 eV can differ, since a flatter band nearby can outweigh that state.", "The rest of the states lies in shells that aren't named, such as most elements' outer s, or in no orbital, as between the atoms. Most metals' empty p shells aren't projected on, so their neighbours' counts and shares take in part of that weight.", "The remaining notes are on the crystal's structure and ground state.", "r²SCAN can choose the wrong magnetic order, or give one to a crystal that really has none."], "caution": "The crystal's structure or ground state is in some doubt; see the notes after the results.", "structure": {"cell": {"a": 3.297, "b": 5.636, "c": 9.551, "alpha": 105.62, "beta": 92.38, "gamma": 99.84}, "sites": [["Na", "1a", 0, 0, 0], ["Ag", "1a", -0.1182, 0.7722, 0.5822], ["Ag", "1a", 0.2146, 0.3802, 0.7758], ["Ag", "1a", 0.5242, 0.1667, 0.3782], ["Ag", "1a", 0.7597, 0.5506, 0.1582], ["F", "1a", -0.166, 0.7084, 0.7889], ["F", "1a", 0.0767, 0.2948, 0.2211], ["F", "1a", 0.1706, 0.4575, 0.5283], ["F", "1a", 0.4435, 0.8052, 0.0954], ["F", "1a", 0.5801, 0.268, 0.957], ["F", "1a", 0.5854, 0.0835, 0.6292], ["F", "1a", 0.92, 0.8167, 0.3674]], "relaxed_in": "r²SCAN", "starting_structure": "a calculated one from the Alexandria database"}, "values": {"filled_shells": {"Ag 4d": {"electrons_per_atom": 9.6, "centre_eV": -1.81, "lower_mark_eV": -4.7, "upper_mark_eV": -0.4}, "F 2p": {"electrons_per_atom": 5.7, "centre_eV": -3.68, "lower_mark_eV": -5.3, "upper_mark_eV": -1.3}}, "shares_within_0.3_eV_of_the_valence_band_top_percent": {"Ag 4d": 74, "F 2p": 25, "the rest": 1}, "shares_within_0.3_eV_of_the_conduction_band_bottom_percent": {"Ag 4d": 59, "F 2p": 38, "the rest": 2}, "shares_of_the_highest_filled_state_percent": {"Ag 4d": 67, "F 2p": 32, "the rest": 1}, "shares_of_the_lowest_empty_state_percent": {"Ag 4d": 59, "F 2p": 37, "the rest": 3}}, "ground_state": {"method": "r²SCAN", "program": "our DFT code", "energy_above_hull_meV_per_atom": 2, "magnetic_order": "antiferromagnetic"}, "notes_on_the_results": {"notes": ["The remaining notes are on the crystal's structure and ground state.", "The crystal's relaxation moved far from the starting structure.", "Without a U, the gap in r²SCAN of a compound with moments on an open d shell can be several times too narrow."]}, "run_times": {"this_property": ["Our DFT code, r²SCAN single point with density of states (24 atoms, 120 k-points, 594-point k-mesh for the density of states, spin-polarised): 3.7 min on 16 vCPUs (AMD EPYC)."]}}